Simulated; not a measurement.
{"formula": "SrAu2Si2", "space_group": "I4/mmm", "property": "relaxed structure and formation energy", "method": {"name": "r²SCAN", "program": "our DFT code", "known_error": "On alloys and other crystals with few anions or none in our tests, it missed measured formation enthalpies by 0.05 eV per atom and volumes by 1.5% on average. Its competing phases and elements may have used any of our builds. Put on one zero, their energies agreed within 0.13 meV per atom in nine of ten, but about one magnetic run in fifty ended in another state."}, "notes": ["A learned potential took the relaxation's first steps, and DFT finished it. No distortion of lower symmetry was looked for, except any that an order of spins or orbitals brings, so the crystal may be unstable against one.", "The values with spin–orbit coupling rest on a further run, with no atom moved. All the others leave it out. In our tests on six compounds, our DFT code and VASP differed by 0.01 eV per atom on average in the coupling's effect on the formation energy.", "The hull is built from a list of measured and predicted phases of these elements, in the same method. Most of those were relaxed by a learned potential and then loosely by DFT, which in a few left the potential's cell as it was.", "In our tests the cohesive energies of 22 transition metals missed by 0.4 eV per atom on average, and a compound carries its elements' errors in proportion.", "The states at the Fermi level are averaged over about 0.1 eV.", "A crystal with this formula and space group has been made, but this one began from another, predicted structure, and needn't have the same arrangement of atoms.", "The formation energy is relative to fcc Sr (ferromagnetic in r²SCAN, unlike the real metal; the moments lower that metal by about 8 meV per Sr atom), fcc Au and diamond Si."], "structure": {"cell": {"a": 4.437, "c": 10.481}, "sites": [["Sr", "2a", 0, 0, 0], ["Au", "4e", 0, 0, 0.3631], ["Si", "4d", 0, 0.5, 0.25]], "relaxed_in": "r²SCAN", "before_relaxation": {"source": "a calculated one from the Alexandria database", "space_group": "I4/mmm", "cell": {"a": 4.456, "c": 10.645}, "sites": [["Sr", "2a", 0, 0, 0], ["Au", "4e", 0, 0, 0.3648], ["Si", "4d", 0, 0.5, 0.25]]}}, "values": {"formation_energy_eV_per_atom": -0.422, "energy_above_hull_meV_per_atom": 108, "cohesive_energy_eV_per_atom": 4.02, "band_gap_eV": 0.0, "states_at_fermi_level_per_eV_per_atom": 0.41, "unenhanced_sommerfeld_coefficient_mJ_per_K2_per_mol_of_atoms": 0.97, "density_g_per_cm3": 8.65, "volume_Å3_per_atom": 20.64, "magnetic_order": "none", "formation_energy_with_spin_orbit_eV_per_atom": -0.454, "band_gap_with_spin_orbit_eV": 0.0, "states_at_fermi_level_with_spin_orbit_per_eV_per_atom": 0.42, "dimensions_of_bonding": 3, "is_polar": false, "nearest_neighbours_Å": {"Au–Si": 2.52, "Sr–Si": 3.43}, "neighbours": {"Sr": "8 Si at 3.43 Å and 8 Au at 3.45 Å", "Au": "4 Si at 2.52 Å, 1 Au at 2.87 Å and 4 Sr at 3.45 Å", "Si": "4 Au at 2.52 Å, 4 Si at 3.14 Å and 4 Sr at 3.43 Å"}, "lowest_mixture_of_other_formulas": [{"formula": "SrAu3Si", "space_group": "P4/nmm", "share_of_atoms": 0.6, "formation_energy_eV_per_atom": -0.606, "structure_is_by_analogy": true}, {"formula": "Sr2AuSi3", "space_group": "Fmmm", "share_of_atoms": 0.24, "formation_energy_eV_per_atom": -0.692, "structure_is_from": "OQMD"}, {"formula": "Si", "share_of_atoms": 0.16}], "energy_above_that_mixture_meV_per_atom": 108}, "measured": ["Measured: volume 19.36 Å³/atom (diffraction)."], "notes_on_the_results": {"notes": ["Another structure of this formula, a measured one (COD 7209413) in space group I4/mmm too but with its atoms arranged differently, lies 100 meV per atom below the crystal. That structure has a formation energy of −0.522 eV per atom and 19.8 Å³ per atom, and is listed with 5 atoms in its primitive cell. On its own mesh of k-points, that structure's gap is zero in r²SCAN.", "No lower state came from starting with parallel spins."]}, "run_times": {"relaxation_and_ground_state": ["The learned potential PET-MAD, first guess at the structure, which DFT may not use (5 atoms): 12 s on 4 vCPUs (Intel Xeon).", "Our DFT code, r²SCAN single point, 5 runs (5 atoms): from 5 s (75 k-points, spin-polarised) to 10 s (864 k-points) on 4 vCPUs (AMD EPYC), summing to 39 s.", "Our DFT code, r²SCAN relaxation, 2 runs (5 atoms): 14 s (400 k-points, 7 steps) and 17 s (864 k-points, 5 steps) on 4 vCPUs (AMD EPYC).", "Our DFT code, r²SCAN single point with band energies (5 atoms, 512 k-points, bands at 199 k-points): 13 s on 4 vCPUs (AMD EPYC).", "Our DFT code, r²SCAN single point with density of states (5 atoms, 243 k-points, 1,944-point k-mesh for the density of states): 9 s on 4 vCPUs (AMD EPYC).", "Our DFT code, r²SCAN+SOC single point with density of states (5 atoms, 243 k-points, 1,944-point k-mesh for the density of states): 11 s on 16 vCPUs (AMD EPYC).", "Together these used 9.9 vCPU-minutes."]}}